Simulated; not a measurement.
{"title": "Selective deposition: RuO₄ [ruthenium tetroxide] on a layer of the inhibitor CF₃COOH [trifluoroacetic acid] on amorphous SiO₂ with 4.1 OH per nm²", "layer": {"each_molecule_binds_by": "CF₃COOH + OH* → C₂O₂F₃* + H₂O", "molecules_in_the_full_cell": 5, "molecules_per_nm2": 3.4, "note": "The layer is taken as given here, whether or not it would form and last at a process's temperature."}, "notation": "A star marks what is bound to the surface, and an inhibitor's group is written as its formula in square brackets.", "series": [{"series": "Selective deposition: RuO₄ [ruthenium tetroxide] on a layer of CF₃COOH [trifluoroacetic acid] on each surface", "what_changes": "the surface"}, {"series": "Selective deposition: each precursor on a layer of CF₃COOH [trifluoroacetic acid] on amorphous SiO₂ with 4.1 OH per nm²", "what_changes": "the precursor"}, {"series": "Selective deposition: RuO₄ [ruthenium tetroxide] on a layer of each inhibitor on amorphous SiO₂ with 4.1 OH per nm²", "what_changes": "the inhibitor"}], "method": {"slab": "The slab was cut from a glass that the learned potential PET-MAD-S 1.6 quenched from the melt, and that r²SCAN+rVV10 relaxed to zero stress. Its lower part is held, and the cut bonds there are capped with H or OH. That potential chose which silanols to condense, and annealed the top, and r²SCAN+rVV10 then chose among several forms. Learned potentials proposed the layer's packing. For this record DFT relaxed all but the 34 held atoms of the slab's 126 (Si₂₉C₁₀H₇O₆₅F₁₅), in a periodic cell of 12.05 by 12.04 Å at 91° (1.45 nm²) that is 27.5 Å high. Those atoms and that height are the full layer's.", "dft": "Plane-wave PAW DFT, with a cutoff of 570 eV (around which the plane waves fade out), the Γ point alone, Gaussian smearing of 0.01 eV and a dipole correction. Each gas is one molecule in a box, at the same cutoff. Structures were converged on r²SCAN+rVV10's own forces, to 0.05 eV/Å, or at worst 0.1, unless a doubt says otherwise, by our optimiser, in which a learned potential only chooses the next point. Each energy is then a single point with a search for lower electronic states, magnetic ones included. The values in HSE06-D3(BJ), optB88-vdW, rev-vdW-DF2 and ωB97M-V are such single points on r²SCAN+rVV10's structures, and not those methods' own minima or saddles.", "search": "The structures were proposed by the potential PET-MAD (PET-MAD-S 1.6, learned from r²SCAN without spin), with D3(BJ) added. For binding, the whole precursor was dropped on the layer from up to 32 starts, and the lowest were briefly annealed with the layer. A reaction's own start counts as bound too, unless the potential's way in to it has a hump that would hinder it. A lower start behind such a hump is noted, or listed as a reaction if it binds by over 1.8 eV. Each search's energies count from the lowest, in DFT, of a few forms of the layer alone, among them any lower one that it had itself made. These reactions were searched, unless a note says otherwise: the sort that is fastest on the clean face and up to two others, at the roomiest places that the layer leaves, and the likeliest of a few sorts of attack on the inhibitor. For each, the precursor was lowered into the layer from up to 32 starts, held with its bonds half made, and annealed. The lowest structures were climbed to saddles, or scanned along those bonds. Where the top was low, the precursor was also drawn back out by stages, to look for a higher point on its way in. DFT then converged the best path's top and its products, but didn't follow the path between them. A saddle has a negative curvature in DFT along the reacting bonds, and may have soft unstable motions besides. Where none was reached, the top is a structure that springs held, without the springs' energy, which can lie above or below the true saddle. Where the way in has a top too, the values are for the one whose free energy at 500 K is estimated to be higher, and each rate takes whichever is higher by its own method and temperature. A second learned potential also annealed some of the best structures, and its structure is used where DFT found that clearly lower. A lower pose or path, or another reaction altogether, may exist.", "states": "All of these are r²SCAN+rVV10's, unless a key names another method. An atom's number is its place in the cell, and a bonded neighbour is any atom within about 1.3 times the sum of the covalent radii, which at a saddle can be a mere contact. Energies count from the surface before the step, with any arriving gas far away. Atoms' moments are Hirshfeld's. A slab's gap and edges are those of the whole thin slab at its k-points, surface states and underside included, so they aren't the material's own. The dipole is the whole cell's, and is positive where its positive end is on top. The room above a site is the mean distance to the inhibitors' nearest heavy atom from points 1.5, 3 and 4.5 Å above it, each counted up to 6 Å. Positions are those of the precursor and the atoms that hold it, with the vacuum along +z.", "rates": "Rates are by transition-state theory, from each named method's energies on r²SCAN+rVV10's structures, with a value for each temperature. The spread is the range of the methods' logarithms. rev-vdW-DF2 and optB88-vdW are close kin, so their agreement shows little. Gases are ideal, with their translation, rigid rotation, symmetry number and spin. Vibrations from the clean face are r²SCAN+rVV10's harmonic ones for the same sort of state without the inhibitor, so they leave out any entropy that crowding takes. Estimated vibrations come from a rule of ours, which turns a gas's rigid motions into soft vibrations and is fitted to calculated ones, so their prefactors are only typical ones. On 919 calculated states, most of them outside that fit, it misses the free energy's thermal part by 12% on average (about 13-fold in a rate at 280 °C), and by far more with bulky ligands, so it's shifted to match a like calculated state where there is one. Every site is taken to cover 0.2 nm², to match the calculated one, to ignore its neighbours and to trap each molecule that strikes it while it's empty. Desorption follows from that by detailed balance. “At once” marks a constant over kT/h, about 10¹³ s⁻¹, where this theory fails and no spread is given. A reaction's rate is how fast an unreacted site is converted for good, if that were its only reaction. A product can fall back until its by-product leaves, or until a further step uses it up, which is assumed to take a second. Only the time that a site spends unreacted is counted, so a rate can exceed that step's. The rate includes the wait for a molecule, so it can't exceed the collisions, and methods that all reach that limit may still differ on the barrier. Tunnelling, other conformers and a weakly bound molecule's free gliding are left out, so the spread isn't the whole error. These are single steps on an ideal face, and not rates of growth."}, "known_errors": ["This method's transition states missed our check against measurements: r²SCAN+rVV10 put 18 of 19, mostly of small molecules on silicon and metals, lower against the gas than experiments do, and was off by 0.38 eV on average (76% of their mean size, or 3.7 decades in a rate at 250 °C), and rev-vdW-DF2 by 0.30 eV (59%). A second check judged r²SCAN+rVV10's mean errors by pass marks that we fixed beforehand. Its measurements are mostly of small molecules, and its desorptions mostly of weakly bound ones, near 200 K. The 55 free-energy barriers to desorption from metals were 22% off, mostly too high, which passes, but is no better than guessing one value for all (rev-vdW-DF2 was 30% off, mostly too low, and misses). Without Au and Ag r²SCAN+rVV10's error is 32%, which would miss. The 31 on bare oxides and graphite were 18% off, which passes (rev-vdW-DF2 was 29% off, and misses). The 20 prefactors of desorption were 1.5 decades off, mostly too high, which only just passes, but is no better than guessing one value for all. The 16 free-energy barriers to a first reaction on metals were 26% off, mostly too low, which misses (rev-vdW-DF2 was 26% off, mostly too low, and misses). The 14 free-energy barriers to a layer's decomposition on metals were 51% off, mostly too high, which misses, and is no better than guessing one value for all (rev-vdW-DF2 was 50% off, and misses). The worst was four times too high, in a perfect layer that left its fragments no free site, and 3 more layers gave no value. The 10 chances that a precursor reacts at a collision were 4.2 decades off, too high in 8, which misses, and is no better than guessing one value for all (rev-vdW-DF2 was 4.0 decades off, too high in 8, and misses). About half of those references are our estimates from the dose that saturates a face, whereas the calculation is for its best site. The 12 chances that H₂ or CH₄ reacts at a collision with a metal were 1.6 decades off, too high in 12, which passes (rev-vdW-DF2 was 1.0 decades off, too high in 10, and passes). The 43 full layers' densities were 27% off, which misses. On metals the outcome was right for 42 of 43 molecules that react on heating, and 18 of 27 that leave whole, which misses. Another 5 of its slowest cases hadn't ended. No rate was checked for a precursor of Mo, Ru or Hf, on a native oxide, or for any precursor on a layer.", "The layer is one packing in a small periodic cell, on an ideal slab, and a missing molecule repeats in every cell. A real layer has a range of gaps, and boundaries and dirt, and can spread aside to make room. A co-reactant can also change it, as by hydrolysing a silane's remaining ligands. So these numbers don't say whether a real film grows. No barrier in a layer has been checked against a measurement.", "Forty cases on layers were searched again, from another seed and with twice the effort. In r²SCAN+rVV10, 76 bound states moved by 0.06 eV on average (5% of the binding), and three were lower by 0.2 to 0.9 eV. 126 reactions' tops moved by 0.15 eV (13% of their mean distance from the gas's level): 12 were lower by 0.2 to 1.3 eV, and 14 higher by 0.2 to 1.0. So the fastest rate at 250 °C moved over a hundredfold on 17 of 75 faces. Both searches share their potentials and their rules for sites, and can miss the same path.", "Outside the rates, energies are electronic ones, extrapolated to no smearing, with no zero-point, thermal or entropy terms and no spin–orbit coupling. They hold for this slab and coverage, and the slab's size wasn't varied for this case.", "These are calculated steps on ideal slabs, and no forecast of whether or where a film grows, even where the methods agree. A rule that we built on such steps called 22 of 50 published cases of selective deposition rightly (44%), where always saying “no selectivity” gets 25.", "The SiO₂ slab isn't in its lowest form. The values here count from the slab as it was prepared, unless they say otherwise."], "doubts": ["This is one patch of 1.5 nm² of one glass, whose sites differ from each other and from other patches'. It has strained small rings, and hollows about 5 Å deep."], "on_the_full_layer": {"the_layer_alone": {"room_above_the_roomiest_site_Å": 3.1, "gap_eV": {"r²SCAN+rVV10": 4.98, "HSE06-D3(BJ)": 6.46}, "band_edges_from_the_vacuum_eV": {"r²SCAN+rVV10": {"highest_filled": -8.24, "lowest_empty": -3.26}, "HSE06-D3(BJ)": {"highest_filled": -9.22, "lowest_empty": -2.76}}, "dipole_e_Å": -0.94}, "binding": {"value": {"quantity": "adsorption energy of the whole precursor, which is negative where it binds", "eV": {"r²SCAN+rVV10": -0.47, "HSE06-D3(BJ)": -0.39, "optB88-vdW": -0.49, "rev-vdW-DF2": -0.32}, "agreement": "The slab's 4 methods with dispersion agree on the sign, and span 0.17 eV, or 36% of r²SCAN+rVV10's value."}, "held_by": "no bond or hydrogen bond, going by distances", "shortest_distances_Å": {"its Ru to an inhibitor's F": 3.24}, "height_of_its_Ru_above_the_undisturbed_layer's_highest_heavy_atom_Å": -0.6, "bader_charge_of_the_bound_molecule_e": 0.0}, "reactions": [{"sort": "addition of the face's O–H to its oxo ligand", "equation": "O–H* + RuO₄ → O–RuO₃(OH)*", "outcome": "DFT converged a saddle, which in the learned potential leads from the whole precursor to the products. On the way in between the inhibitors, the potential found no hump that lay above both its own top of the reaction and a level 1.1 eV under the gas.", "values": [{"quantity": "energy of the saddle, from the layer and the gas apart", "eV": {"r²SCAN+rVV10": 1.36, "HSE06-D3(BJ)": 1.71, "optB88-vdW": 1.34, "rev-vdW-DF2": 1.57}, "agreement": "The slab's 4 methods with dispersion agree on the sign, and span 0.37 eV, or 27% of r²SCAN+rVV10's value."}, {"quantity": "barrier, from the bound precursor to the saddle", "eV": {"r²SCAN+rVV10": 1.82, "HSE06-D3(BJ)": 2.1, "optB88-vdW": 1.83, "rev-vdW-DF2": 1.89}, "agreement": "The slab's 4 methods with dispersion span 0.28 eV, or 15% of r²SCAN+rVV10's value."}, {"quantity": "that top less the same reaction's on the clean face, each from its own reactants apart, in its own cell and at its own best site, which needn't be the same one", "eV": {"r²SCAN+rVV10": 0.72, "HSE06-D3(BJ)": 0.9, "optB88-vdW": 0.8, "rev-vdW-DF2": 0.86}, "agreement": "The slab's 4 methods with dispersion agree on the sign, and span 0.18 eV, or 25% of r²SCAN+rVV10's value."}, {"quantity": "reaction energy with all the products on the surface, from the layer and the gas apart", "eV": {"r²SCAN+rVV10": 1.25, "HSE06-D3(BJ)": 1.63, "optB88-vdW": 1.26, "rev-vdW-DF2": 1.52}, "agreement": "The slab's 4 methods with dispersion agree on the sign, and span 0.38 eV, or 30% of r²SCAN+rVV10's value."}], "states": [{"state": "the reaction's top", "energy_eV": 1.36, "lengths_Å": {"H91–O129": 1.06, "Ru127–O90": 2.38, "O90–H91": 1.41}, "height_of_its_Ru_above_the_undisturbed_layer's_highest_heavy_atom_Å": -1.6, "bonded_neighbours_Å": {"O90": "Si72 1.58, Ru127 2.38", "H91": "O129 1.06", "Ru127": "O131 1.67, O130 1.67, O128 1.67, O129 1.81, O90 2.38", "O129": "H91 1.06, Ru127 1.81"}, "bader_charges_e": {"O90": -1.48, "H91": 0.65, "Ru127": 2.44, "O129": -0.87}, "gap_eV": {"r²SCAN+rVV10": 1.11, "HSE06-D3(BJ)": 2.24}, "dipole_e_Å": -0.89}, {"state": "the products on the surface", "energy_eV": 1.25, "lengths_Å": {"H91–O129": 0.98, "Ru127–O90": 2.11, "O90–H91": 1.84}, "height_of_its_Ru_above_the_undisturbed_layer's_highest_heavy_atom_Å": -1.8, "bonded_neighbours_Å": {"O90": "Si72 1.60, Ru127 2.11", "H91": "O129 0.98", "Ru127": "O130 1.67, O131 1.67, O128 1.68, O129 1.89, O90 2.11", "O129": "H91 0.98, Ru127 1.89"}, "bader_charges_e": {"O90": -1.42, "H91": 0.61, "Ru127": 2.46, "O129": -0.91}, "gap_eV": {"r²SCAN+rVV10": 1.28, "HSE06-D3(BJ)": 2.48}, "dipole_e_Å": -1.04}], "positions_Å": {"the reaction's top": "Si72 8.35 6.14 14.69; O90 8.51 4.82 15.55; H91 9.29 3.78 16.10; Ru127 8.80 4.84 17.91; O128 7.16 5.14 17.81; O129 9.60 3.45 17.07; O130 9.62 6.28 17.68; O131 9.12 4.36 19.48"}}], "not_searched": ["No attack on the inhibitor was searched, since none of the usual sorts suits it and this precursor."], "rates": {"celsius": [150, 250, 350], "gas_pressure_Pa": 10, "log10_collisions_with_a_site_per_second": [4.3, 4.3, 4.2], "the_whole_molecule": {"vibrations": "estimated", "entropy_of_adsorption_J_per_mol_K_at_250_C_and_1_bar": -141, "desorption": {"log10_prefactor_per_second_at_250_C": 15.4, "arrhenius_activation_energy_eV_at_250_C": {"r²SCAN+rVV10": 0.35, "optB88-vdW": 0.38, "HSE06-D3(BJ)": 0.28}, "log10_rate_constant_per_second": {"r²SCAN+rVV10": [11.2, 12.0, 12.5], "rev-vdW-DF2": [12.9, "at once", "at once"], "optB88-vdW": [10.9, 11.7, 12.3], "HSE06-D3(BJ)": [12.1, 12.7, "at once"], "spread": [2.0, null, null]}}, "log10_share_of_sites_taken_if_it_did_not_react": {"r²SCAN+rVV10": [-6.9, -7.8, -8.3], "rev-vdW-DF2": [-8.6, -9.2, -9.5], "optB88-vdW": [-6.6, -7.5, -8.1], "HSE06-D3(BJ)": [-7.8, -8.5, -8.9], "spread": [2.0, 1.7, 1.4]}}, "reactions": [{"equation": "O–H* + RuO₄ → O–RuO₃(OH)*", "note": "By r²SCAN+rVV10 at 150 °C its product mostly falls back, so its rate rests on the assumed further step, and would be higher if that is quicker.", "vibrations": "from the clean face and estimated", "over_its_transition_state_from_the_bound_molecule": {"log10_prefactor_per_second_at_250_C": 11.2, "arrhenius_activation_energy_eV_at_250_C": {"r²SCAN+rVV10": 1.67, "rev-vdW-DF2": 1.74, "optB88-vdW": 1.68, "HSE06-D3(BJ)": 1.95}, "log10_rate_constant_per_second": {"r²SCAN+rVV10": [-8.7, -4.9, -2.3], "rev-vdW-DF2": [-9.5, -5.6, -2.9], "optB88-vdW": [-8.8, -5.0, -2.4], "HSE06-D3(BJ)": [-12.0, -7.6, -4.6], "spread": [3.3, 2.7, 2.3]}}, "log10_reverse_rate_constant_per_second": {"r²SCAN+rVV10": [12.3, 12.2, 12.2], "rev-vdW-DF2": ["at once", 12.8, 12.6], "optB88-vdW": [12.7, 12.5, 12.4], "HSE06-D3(BJ)": [12.6, 12.5, 12.4], "spread": [null, 0.6, 0.4]}, "log10_rate_of_first_reaching_its_product_per_site_per_second": {"r²SCAN+rVV10": [-15.6, -12.7, -10.7], "rev-vdW-DF2": [-18.2, -14.7, -12.4], "optB88-vdW": [-15.4, -12.5, -10.5], "HSE06-D3(BJ)": [-19.8, -16.0, -13.5], "spread": [4.4, 3.5, 3.0]}, "log10_rate_per_site_per_second": {"r²SCAN+rVV10": [-27.9, -24.9, -22.8], "rev-vdW-DF2": [-31.1, -27.5, -25.0], "optB88-vdW": [-28.1, -25.0, -22.9], "HSE06-D3(BJ)": [-32.4, -28.6, -25.9], "spread": [4.5, 3.7, 3.1]}}]}}, "on_the_layer_with_one_molecule_missing": {"the_layer_alone": {"room_above_the_roomiest_site_Å": 3.7, "gap_eV": {"r²SCAN+rVV10": 5.1, "HSE06-D3(BJ)": 6.58}, "band_edges_from_the_vacuum_eV": {"r²SCAN+rVV10": {"highest_filled": -8.22, "lowest_empty": -3.12}, "HSE06-D3(BJ)": {"highest_filled": -9.19, "lowest_empty": -2.61}}, "dipole_e_Å": -0.68}, "binding": {"value": {"quantity": "adsorption energy of the whole precursor, which is negative where it binds", "eV": {"r²SCAN+rVV10": -0.53, "HSE06-D3(BJ)": -0.51, "optB88-vdW": -0.53, "rev-vdW-DF2": -0.38, "ωB97M-V": -0.48}, "agreement": "The slab's 5 methods with dispersion agree on the sign, and span 0.15 eV, or 28% of r²SCAN+rVV10's value."}, "held_by": "no bond or hydrogen bond, going by distances", "shortest_distances_Å": {"its Ru to the face's O": 3.08}, "height_of_its_Ru_above_the_undisturbed_layer's_highest_heavy_atom_Å": -1.6, "bader_charge_of_the_bound_molecule_e": -0.01}, "reactions": [{"sort": "addition of the face's O–H to its oxo ligand", "equation": "O–H* + RuO₄ → O–RuO₃(OH)*", "outcome": "DFT converged a saddle, which in the learned potential leads from the whole precursor to the products. On the way in between the inhibitors, the potential found no hump that lay above both its own top of the reaction and a level 1.1 eV under the gas.", "values": [{"quantity": "energy of the saddle, from the layer and the gas apart", "eV": {"r²SCAN+rVV10": 0.76, "HSE06-D3(BJ)": 0.94, "optB88-vdW": 0.72, "rev-vdW-DF2": 0.92, "ωB97M-V": 0.99}, "agreement": "The slab's 5 methods with dispersion agree on the sign, and span 0.27 eV, or 36% of r²SCAN+rVV10's value."}, {"quantity": "barrier, from the bound precursor to the saddle", "eV": {"r²SCAN+rVV10": 1.29, "HSE06-D3(BJ)": 1.44, "optB88-vdW": 1.24, "rev-vdW-DF2": 1.29, "ωB97M-V": 1.47}, "agreement": "The slab's 5 methods with dispersion span 0.23 eV, or 18% of r²SCAN+rVV10's value."}, {"quantity": "that top less the same reaction's on the clean face, each from its own reactants apart, in its own cell and at its own best site, which needn't be the same one", "eV": {"r²SCAN+rVV10": 0.13, "HSE06-D3(BJ)": 0.13, "optB88-vdW": 0.18, "rev-vdW-DF2": 0.21, "ωB97M-V": 0.03}, "agreement": "The slab's 5 methods with dispersion agree on the sign, and span 0.18 eV, or 138% of r²SCAN+rVV10's value."}, {"quantity": "reaction energy with all the products on the surface, from the layer and the gas apart", "eV": {"r²SCAN+rVV10": 0.59, "HSE06-D3(BJ)": 0.76, "optB88-vdW": 0.57, "rev-vdW-DF2": 0.79, "ωB97M-V": 0.73}, "agreement": "The slab's 5 methods with dispersion agree on the sign, and span 0.22 eV, or 37% of r²SCAN+rVV10's value."}], "notes": ["In ωB97M-V the atoms' moments differ much from r²SCAN+rVV10's in the products on the surface."], "states": [{"state": "the reaction's top", "energy_eV": 0.76, "lengths_Å": {"H91–O124": 1.08, "Ru122–O90": 2.22, "O90–H91": 1.37}, "height_of_its_Ru_above_the_undisturbed_layer's_highest_heavy_atom_Å": -3.1, "bonded_neighbours_Å": {"O90": "Si69 1.59, Ru122 2.22", "H91": "O124 1.08", "Ru122": "O125 1.67, O126 1.67, O123 1.68, O124 1.82, O90 2.22", "O124": "H91 1.08, Ru122 1.82"}, "bader_charges_e": {"O90": -1.46, "H91": 0.65, "Ru122": 2.45, "O124": -0.89}, "gap_eV": {"r²SCAN+rVV10": 1.38, "HSE06-D3(BJ)": 2.52}, "dipole_e_Å": -0.68}, {"state": "the products on the surface", "energy_eV": 0.59, "lengths_Å": {"H91–O124": 0.98, "Ru122–O90": 1.99, "O90–H91": 1.83}, "height_of_its_Ru_above_the_undisturbed_layer's_highest_heavy_atom_Å": -3.2, "bonded_neighbours_Å": {"O90": "Si69 1.60, Ru122 1.99", "H91": "O124 0.98", "Ru122": "O126 1.68, O125 1.68, O123 1.68, O124 1.91, O90 1.99", "O124": "H91 0.98, Ru122 1.91"}, "bader_charges_e": {"O90": -1.39, "H91": 0.63, "Ru122": 2.47, "O124": -0.97}, "gap_eV": {"r²SCAN+rVV10": 1.56, "HSE06-D3(BJ)": 2.82}, "dipole_e_Å": -0.78}], "positions_Å": {"the reaction's top": "Si69 5.89 11.41 14.37; O90 7.20 10.60 14.78; H91 7.94 9.56 14.27; Ru122 8.27 9.51 16.39; O123 9.20 8.36 17.19; O124 8.58 8.82 14.73; O125 6.75 9.44 17.09; O126 8.98 10.99 16.71"}}], "not_searched": ["No attack on the inhibitor was searched, since none of the usual sorts suits it and this precursor."], "rates": {"celsius": [150, 250, 350], "gas_pressure_Pa": 10, "log10_collisions_with_a_site_per_second": [4.3, 4.3, 4.2], "the_whole_molecule": {"vibrations": "estimated", "entropy_of_adsorption_J_per_mol_K_at_250_C_and_1_bar": -141, "desorption": {"log10_prefactor_per_second_at_250_C": 15.4, "arrhenius_activation_energy_eV_at_250_C": {"r²SCAN+rVV10": 0.42, "rev-vdW-DF2": 0.26, "optB88-vdW": 0.41, "HSE06-D3(BJ)": 0.39, "ωB97M-V": 0.37}, "log10_rate_constant_per_second": {"r²SCAN+rVV10": [10.4, 11.4, 12.0], "rev-vdW-DF2": [12.2, 12.9, "at once"], "optB88-vdW": [10.5, 11.4, 12.1], "HSE06-D3(BJ)": [10.7, 11.6, 12.2], "ωB97M-V": [11.0, 11.8, 12.4], "spread": [1.8, 1.5, null]}}, "log10_share_of_sites_taken_if_it_did_not_react": {"r²SCAN+rVV10": [-6.1, -7.1, -7.8], "rev-vdW-DF2": [-7.9, -8.6, -9.0], "optB88-vdW": [-6.2, -7.2, -7.8], "HSE06-D3(BJ)": [-6.4, -7.4, -8.0], "ωB97M-V": [-6.7, -7.6, -8.2], "spread": [1.8, 1.5, 1.2]}}, "reactions": [{"equation": "O–H* + RuO₄ → O–RuO₃(OH)*", "note": "By r²SCAN+rVV10 at 150 °C its product mostly falls back, so its rate rests on the assumed further step, and would be higher if that is quicker.", "vibrations": "from the clean face and estimated", "over_its_transition_state_from_the_bound_molecule": {"log10_prefactor_per_second_at_250_C": 11.2, "arrhenius_activation_energy_eV_at_250_C": {"r²SCAN+rVV10": 1.14, "rev-vdW-DF2": 1.14, "optB88-vdW": 1.09, "HSE06-D3(BJ)": 1.29, "ωB97M-V": 1.32}, "log10_rate_constant_per_second": {"r²SCAN+rVV10": [-2.4, 0.2, 1.9], "rev-vdW-DF2": [-2.4, 0.2, 1.9], "optB88-vdW": [-1.8, 0.7, 2.4], "HSE06-D3(BJ)": [-4.2, -1.3, 0.7], "ωB97M-V": [-4.6, -1.6, 0.5], "spread": [2.8, 2.3, 1.9]}}, "log10_reverse_rate_constant_per_second": {"r²SCAN+rVV10": [11.6, 11.6, 11.7], "rev-vdW-DF2": [12.2, 12.1, 12.1], "optB88-vdW": [11.9, 11.9, 11.9], "HSE06-D3(BJ)": [11.5, 11.5, 11.6], "ωB97M-V": [10.5, 10.7, 10.9], "spread": [1.7, 1.4, 1.2]}, "log10_rate_of_first_reaching_its_product_per_site_per_second": {"r²SCAN+rVV10": [-8.5, -7.0, -5.9], "rev-vdW-DF2": [-10.4, -8.4, -7.1], "optB88-vdW": [-8.0, -6.5, -5.5], "HSE06-D3(BJ)": [-10.6, -8.6, -7.3], "ωB97M-V": [-11.3, -9.1, -7.7], "spread": [3.3, 2.6, 2.2]}, "log10_rate_per_site_per_second": {"r²SCAN+rVV10": [-20.1, -18.6, -17.5], "rev-vdW-DF2": [-22.5, -20.6, -19.2], "optB88-vdW": [-19.8, -18.4, -17.3], "HSE06-D3(BJ)": [-22.1, -20.2, -18.9], "ωB97M-V": [-21.7, -19.9, -18.6], "spread": [2.7, 2.2, 1.9]}}]}}, "run_times": ["annealing of the layer with the learned potential PET-MAD and D3(BJ), 2 runs (121 to 126 atoms): 441 to 444 s each on 16 vCPUs (AMD EPYC).", "search for the precursor's poses on the layer with the learned potential PET-MAD and D3(BJ), 2 runs (126 to 131 atoms): 444 to 700 s each on 16 vCPUs (AMD EPYC, Intel Xeon).", "search for the precursor's reaction in the layer with the learned potential PET-MAD and D3(BJ), 2 runs (126 to 131 atoms): 1,343 to 1,924 s each on 16 vCPUs (AMD EPYC, Intel Xeon).", "r²SCAN+rVV10 relaxation of a molecule in the DFT code, with the learned potential PET-MAD choosing the steps (5 atoms): 20 s on 8 vCPUs (AMD EPYC).", "r²SCAN+rVV10 single point of a molecule in the DFT code, with a search for lower electronic states (5 atoms): 37 s on 8 vCPUs (AMD EPYC).", "r²SCAN+rVV10 relaxation, with the learned potential PET-MAD choosing the steps, 14 runs (121 to 131 atoms): 21 to 185 s each on 16 vCPUs (AMD EPYC, Intel Xeon).", "anneals by molecular dynamics, and relaxations with a learned potential, and not DFT, 6 runs (126 to 131 atoms): 154 to 198 s each on one shared H100.", "r²SCAN+rVV10 single point, with a search for lower electronic states, 8 runs (121 to 131 atoms): 91 to 344 s each on 16 vCPUs (AMD EPYC, Intel Xeon).", "r²SCAN+rVV10 search for a saddle in the DFT code, with the learned potential PET-MAD choosing the steps, 4 runs (126 to 131 atoms): 78 to 283 s each on 16 vCPUs (AMD EPYC, Intel Xeon).", "rev-vdW-DF2 single point, with a search for lower electronic states, 2 runs (121 to 126 atoms): 62 to 93 s each on 16 vCPUs (Intel Xeon).", "optB88-vdW single point, with a search for lower electronic states, 2 runs (121 to 126 atoms): 41 to 130 s each on 16 vCPUs (AMD EPYC, Intel Xeon).", "HSE06-D3(BJ) single point, with a search for lower electronic states, 2 runs (121 to 126 atoms): 284 to 346 s each on 16 vCPUs (AMD EPYC, Intel Xeon).", "rev-vdW-DF2 single point of a molecule in the DFT code, with a search for lower electronic states (5 atoms): 24 s on 8 vCPUs (Intel Xeon).", "optB88-vdW single point of a molecule in the DFT code, with a search for lower electronic states (5 atoms): 24 s on 8 vCPUs (Intel Xeon).", "HSE06-D3(BJ) single point of a molecule in the DFT code, with a search for lower electronic states (5 atoms): 30 s on 8 vCPUs (Intel Xeon).", "rev-vdW-DF2 single points on 3 structures in the DFT code, with a search for lower electronic states, 2 runs (126 to 131 atoms): 237 to 324 s each on 16 vCPUs (Intel Xeon).", "optB88-vdW single points on 3 structures in the DFT code, with a search for lower electronic states, 2 runs (126 to 131 atoms): 178 to 744 s each on 16 vCPUs (AMD EPYC, Intel Xeon).", "HSE06-D3(BJ) single points on 3 structures in the DFT code, with a search for lower electronic states, 2 runs (126 to 131 atoms): 1,214 to 2,885 s each on 16 vCPUs (AMD EPYC, Intel Xeon).", "ωB97M-V single point, with a search for lower electronic states (121 atoms): 814 s on 16 vCPUs (AMD EPYC).", "ωB97M-V single point of a molecule in the DFT code, with a search for lower electronic states (5 atoms): 132 s on 8 vCPUs (Intel Xeon).", "ωB97M-V single points on 3 structures in the DFT code, with a search for lower electronic states (126 atoms): 3,262 s on 16 vCPUs (AMD EPYC)."]}